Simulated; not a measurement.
{"formula": "K3Rh(C2O4)2Cl2·4H2O", "space_group": "C2/m", "property": "relaxed structure and formation energy", "method": {"name": "r²SCAN", "program": "dft", "known_error": "On oxides and halides in our tests, it missed measured formation enthalpies by 0.07 eV per atom and volumes by 1% on average. Its competing phases and elements may have used one too. Put on one zero, their energies agreed within 0.13 meV per atom in nine of ten, but about one magnetic run in fifty ended in another state."}, "notes": ["A learned potential took the relaxation's first steps, and DFT finished it. No distortion of lower symmetry was looked for, except any that an order of spins or orbitals brings, so the crystal may be unstable against one.", "The hull is built from a list of measured and predicted phases of these elements, in the same method. Most of those were relaxed by a learned potential and then loosely by DFT, which in a few left the potential's cell as it was.", "In our tests the cohesive energies of 22 transition metals missed by 0.4 eV per atom on average, and a compound carries its elements' errors in proportion.", "The formation energy leaves out zero-point energy, which matters with so much hydrogen.", "A label such as K1 counts that element's sites, in the structure's order.", "Our list of phases has no other structure of this formula, so none was compared.", "In our tests on compounds of Rh, Ir, Pd, Pt or Au with oxygen or a halogen, the gap in r²SCAN was typically 30 to 50% narrower than HSE06's, which may itself be too wide."], "structure": {"cell": {"a": 11.627, "b": 11.736, "c": 6.251, "beta": 116.91}, "sites": [["K", "2a", 0, 0, 0], ["K", "4h", 0, 0.2673, 0.5], ["Rh", "2b", 0, 0.5, 0], ["H", "8j", 0.131, 0.2454, 0.0864], ["H", "8j", 0.2127, 0.1586, 0.0316], ["C", "8j", 0.2307, 0.434, 0.392], ["O", "8j", 0.1281, 0.1934, 0.9629], ["O", "8j", 0.1234, 0.387, 0.2414], ["O", "8j", 0.1735, 0.1182, 0.4692], ["Cl", "4i", 0.364, 0, 0.1868]], "relaxed_in": "r²SCAN", "before_relaxation": {"source": "a calculated one from the Materials Project", "space_group": "C2/m", "cell": {"a": 11.619, "b": 11.99, "c": 6.448, "beta": 116.86}, "sites": [["K", "2a", 0, 0, 0], ["K", "4h", 0, 0.2692, 0.5], ["Rh", "2b", 0, 0.5, 0], ["H", "8j", 0.1235, 0.2463, 0.0765], ["H", "8j", 0.2093, 0.1637, 0.0215], ["C", "8j", 0.2327, 0.4355, 0.3923], ["O", "8j", 0.1226, 0.1956, 0.9556], ["O", "8j", 0.1261, 0.3887, 0.24], ["O", "8j", 0.1711, 0.1162, 0.4677], ["Cl", "4i", 0.3614, 0, 0.1793]]}}, "values": {"formation_energy_eV_per_atom": -1.312, "energy_above_hull_meV_per_atom": 53, "cohesive_energy_eV_per_atom": 4.44, "band_gap_eV": 2.46, "gap_is_direct": true, "least_direct_gap_eV": 2.46, "density_g_per_cm3": 2.35, "volume_Å3_per_atom": 12.68, "magnetic_order": "none", "dimensions_of_bonding": 3, "is_polar": false, "nearest_neighbours_Å": {"H–O": 0.97, "C–O": 1.22, "Rh–O": 2.03, "Rh–Cl": 2.35, "K–O": 2.73}, "neighbours": {"K1": "8 O (4 at 2.78 and 4 at 3.04 Å)", "K2": "6 O (2 at 2.73, 2 at 2.74 and 2 at 2.96 Å) and 2 Cl at 3.32 Å", "Rh": "4 O at 2.03 Å and 2 Cl at 2.35 Å [RhO₄Cl₂ octahedron, angles 81 to 99°]", "H1": "1 O at 0.97 Å, facing 1 O at 1.95 Å (O–H···O 160°)", "H2": "1 O at 0.97 Å, facing 1 Cl at 2.44 Å (O–H···Cl 155°)", "C": "2 O at 1.22 and 1.30 Å (125° apart) and 1 C at 1.55 Å", "O1": "2 H at 0.97 Å (104° apart) and 2 K at 2.73 and 2.78 Å (K–O–K 107°)", "O2": "1 C at 1.30 Å, 1 Rh at 2.03 Å (C–O–Rh 113°) and 1 K at 2.96 Å", "O3": "1 C at 1.22 Å and 2 K at 2.74 and 3.04 Å", "Cl": "1 Rh at 2.35 Å and 2 K at 3.32 Å"}, "shortest_distances_of_other_pairs_Å": {"K–C": 3.62}, "lowest_mixture_of_other_formulas": [{"formula": "H2O", "space_group": "Cmc2_1", "share_of_atoms": 0.35, "formation_energy_eV_per_atom": -1.045, "structure_is_from": "the Materials Project"}, {"formula": "CO2", "space_group": "Pa-3", "share_of_atoms": 0.275, "formation_energy_eV_per_atom": -1.365, "structure_is_from": "the Materials Project"}, {"formula": "KHCO3", "space_group": "P-1", "share_of_atoms": 0.2, "formation_energy_eV_per_atom": -1.629, "structure_is_from": "the Materials Project"}, {"formula": "KCl", "space_group": "Fm-3m", "share_of_atoms": 0.133, "formation_energy_eV_per_atom": -2.238, "structure_is_from": "the Materials Project"}, {"formula": "Rh", "share_of_atoms": 0.033}, {"formula": "C", "share_of_atoms": 0.008}], "energy_above_that_mixture_meV_per_atom": 53}, "notes_on_the_results": {"notes": ["The formation energy is relative to bcc K, fcc Rh, H₂ molecules, graphite, O₂ molecules and Cl₂ molecules.", "The relaxed crystal is itself among the listed phases, one from the Materials Project, and the Materials Project or the COD lists a sample in its space group.", "No moments survive from a start with parallel spins.", "The band gap is direct, at the zone-boundary point k = (0, 0, 0.5). The conduction bands are as low at the zone-boundary point k = (0.5, 0.5, −0.5), to within 0.01 eV. Here k is in the reciprocal axes of the conventional cell."]}, "run_times": {"relaxation_and_ground_state": ["The learned potential PET-MAD, first guess at the structure, which DFT may not use (30 atoms): 15 s on 4 vCPUs (AMD EPYC).", "r²SCAN single point, 2 runs (30 atoms): 9 s (24 k-points, spin-polarised) and 12 s (120 k-points) on 16 vCPUs (AMD EPYC).", "r²SCAN relaxation (30 atoms, 24 k-points, 7 steps): 15 s on 16 vCPUs (AMD EPYC).", "r²SCAN single point with band energies, 2 runs (30 atoms, 24 k-points): 11 s (bands at 65 k-points) and 12 s (bands at 28 k-points) on 16 vCPUs (AMD EPYC).", "Together these used 17 vCPU-minutes."]}}